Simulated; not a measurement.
{"property": "adsorption energy", "adsorbate": "PhSH", "adsorbate_name": "benzenethiol", "adsorbate_formula": "C6H6S", "surface": "bare θ-TaN(0001), ending in Ta", "series": ["Adsorption of H2S and the thiols, RSH, on bare θ-TaN(0001), ending in Ta, changing the group R", "Adsorption of substituted benzenes on bare θ-TaN(0001), ending in Ta, changing the substituent"], "definition": "The energy of the slab with one adsorbate, less those of the relaxed clean slab and the free adsorbate, so that a negative one means binding. It has no zero-point, thermal or spin–orbit term.", "method": "Plane-wave PAW DFT, with a dipole correction and Gaussian smearing of 0.2 eV, extrapolated to none. r²SCAN+rVV10 relaxed the slabs at a cutoff of 570 eV with a shifted 2×2 mesh, and their energies are single points with a shifted 3×3 mesh. rev-vdW-DF2 and vdW-DF2 each relaxed the lowest structure and its references again, with no search of its own (so a looser form may be lower in it) and with the slab scaled to its own lattice, at 510 eV (570 for vdW-DF2). The free adsorbate is in a box, at Γ with 0.01 eV of smearing, relaxed from a conformer that the learned potential OrbMol chose. The DFT code's cutoffs are the middle of a smooth edge, and its single points have its search for lower electronic states. The slab's runs have no spin.", "slab": "The slab was cut from the bulk crystal, with 7 atomic layers, and Ta outermost on both sides. The lowest 3 are held at the bulk's places. Its cell has 48 Ta and 36 N, and one adsorbate on one side, which is 1.12 per nm².", "search": "The learned potential PET-MAD with D3 and another learned potential proposed poses from 240 starts and 64 further moves. DFT took a few steps in 11 trials, and went on to relax 3. The search was for the whole molecule, and didn't look for its reactions, whose products may lie much lower. Starts were put in contact, so a barrier may lie between the gas and a structure here.", "known_errors": "Against 5 measured energies of small molecules on RuO₂, IrO₂ and TiN, r²SCAN+rVV10 failed our check. It missed them by 0.47 eV on average (41% of their mean), mostly binding too strongly. The other methods' errors in the energies were 31% in rev-vdW-DF2, 17% in vdW-DF2 and 36% in RPBE. None of those adsorbates had S. Against the RPA on its own structures, on Cu, Ru, Mo and TiN, r²SCAN+rVV10 bound molecules more strongly by 0.42 eV on average (44%, in 38 cases), and atoms and radicals by 0.45 eV (12%, in 17). rev-vdW-DF2 did so by 21% and 13%. In 70 random cases, two searches that were at least as thorough as this one differed by over 0.05 eV in five (by up to 1.2 eV, or about 50%), and in a sixth only one of them found a minimum with the molecule whole. So a lower structure is missed in a few per cent or more. In 25 cases, 1.3 to 2 times the area moved the energy by 0.02 eV on average (1%), and 0.19 at most. On ten metallic faces two more held layers moved CO's and O's energies by 0.06 eV on average (2%), and by 0.13 at most.", "notes": ["θ-TaN has the structure of WC, and isn't the usual hexagonal phase, ε. Barrier films are mostly cubic or amorphous.", "The energies here count from a higher, metastable form."], "adsorption_energy_eV": {"r²SCAN+rVV10": -5.06, "rev-vdW-DF2": -4.34, "vdW-DF2": -1.92}, "agreement": "The 3 functionals agree on the sign. They span 3.14 eV, or 62% of r²SCAN+rVV10's value.", "lower_product_from_another_start": {"about": "So in r²SCAN+rVV10 the whole adsorbate is at best metastable. The barrier to this wasn't calculated and may be high, and other products may lie lower.", "binding": "It is split into C6H5S (bonded to the surface's Ta) and H (bonded to the surface's Ta). Within the adsorbate 1 S–H bond opened.", "energy_from_the_same_zero_eV": {"r²SCAN+rVV10": -7.92, "rev-vdW-DF2": -7.05, "vdW-DF2": -4.58}}, "log10_of_the_desorption_rate_per_s": {"about": "Only an estimate, which takes the binding energy for the barrier. Its prefactor of 1e16 per second is assumed, and could be off by two or three powers of ten. Each 0.1 eV of error in the energy is about another, and r²SCAN+rVV10 mostly binds too strongly, so the true rate is probably higher, and may lie outside the range. A reaction may come first.", "150 °C": {"r²SCAN+rVV10": -44, "range_over_the_functionals": [-44, -7]}, "300 °C": {"r²SCAN+rVV10": -28, "range_over_the_functionals": [-28, -1]}}, "in_r²SCAN+rVV10": {"geometry": {"about": "A bond here is a distance within 0.4 Å of the sum of two covalent radii, or 0.3 Å with H.", "binding": "3 of its C are each bonded to 1 Ta of the surface; its S is bonded to 2 Ta of the surface; 3 of its C are each bonded to 3 Ta of the surface; 2 of its H are each bonded to 1 Ta of the surface.", "bonds_to_the_surface": {"adsorbate C (which had bonds to 2 C and 1 H) to surface Ta (which had 3 N among its neighbours)": {"ang": [2.15, 2.15, 2.39, 2.39, 2.42, 2.42, 2.5, 2.5, 2.6, 2.6, 2.79], "bond_index_ICOBI": [0.59, 0.59, 0.33, 0.33, 0.3, 0.3, 0.24, 0.24, 0.25, 0.25, 0.2]}, "adsorbate C (which had bonds to 2 C and 1 S) to surface Ta (which had 3 N among its neighbours)": {"ang": [2.17], "bond_index_ICOBI": [0.48]}, "adsorbate S (which had bonds to 1 C and 1 H) to surface Ta (which had 3 N among its neighbours)": {"ang": [2.51, 2.52], "bond_index_ICOBI": [0.49, 0.49]}, "adsorbate H (which had bonds to 1 C) to surface Ta (which had 3 N among its neighbours)": {"ang": [2.3, 2.31], "bond_index_ICOBI": [0.06, 0.06]}}, "height_of_its_lowest_C_over_the_outermost_Ta_ang": 1.8, "its_most_changed_bonds_free_and_adsorbed_ang": {"C–C": [[1.389, 1.509], [1.39, 1.508], [1.387, 1.499], [1.388, 1.499]], "S–H": [[1.341, 1.385]], "C–H": [[1.083, 1.119], [1.084, 1.118], [1.082, 1.107], [1.083, 1.083]]}, "largest_move_in_the_slab_but_for_H_ang": {"Ta": 0.09}, "shortest_distance_to_its_periodic_images_ang": 3.93}, "parts_of_the_energy_eV": {"straining_the_slab": 0.26, "straining_the_adsorbate": 4.77, "between_its_periodic_images_without_the_slab": 0.01, "joining_the_two_in_those_shapes": -10.1}, "rVV10's_term_within_the_whole_eV": -0.89, "bader_charges_e": {"net_on_the_adsorbate's_atoms": -2.47, "at_its_closest_bonds_before_and_after": {"adsorbate C (which had bonds to 2 C and 1 S)": [-0.15, -0.37], "adsorbate S (which had bonds to 1 C and 1 H)": [0.1, -0.36], "adsorbate H (which had bonds to 1 C)": [0.01, -0.01], "adsorbate C (which had bonds to 2 C and 1 H)": [0.0, -0.28]}}, "dipole_of_the_free_adsorbate_debye": 1.03, "work_function_clean_and_covered_eV": [5.23, 4.0], "d_band_centre_of_the_clean_site_from_the_fermi_level_eV": {"Ta": 1.42}, "structure": {"about": "In Å, from the slab's nearest atom, with z along the outward normal.", "cell_ang": [[10.15, 0.0, 0.0], [-5.075, 8.79, 0.0], [0.0, 0.0, 30.0]], "adsorbate": ["S -4.27 -1.48 1.85", "C -2.51 -1.48 2.06", "C -1.74 -0.22 1.78", "C -0.28 -0.18 2.12", "C 0.44 -1.48 1.86", "C -0.28 -2.78 2.13", "C -1.74 -2.74 1.78", "H -4.85 -1.50 3.11", "H -2.27 0.70 2.13", "H 0.04 0.43 2.96", "H 1.46 -1.48 2.30", "H 0.04 -3.39 2.96", "H -2.27 -3.65 2.14"], "nearest_atoms_of_the_slab": ["Ta 0.00 0.00 0.00", "Ta 0.00 -2.96 0.00", "Ta -2.48 -1.48 -0.11", "Ta -2.55 1.48 -0.02", "Ta -2.55 -4.44 -0.02", "Ta -5.10 0.02 0.01", "Ta -5.10 -2.98 0.01", "Ta 2.52 -1.48 0.00", "N -1.68 0.00 -1.51", "N -1.69 -2.96 -1.51", "N -4.23 -1.48 -1.47", "N 0.87 -1.48 -1.48", "Ta 0.03 2.96 -0.02", "Ta 0.03 -5.92 -0.02"]}}, "as_the_other_functionals_relaxed_it": {"rev-vdW-DF2": {"lattice_longer_by_percent": 0.3, "binding": "3 of its C are each bonded to 1 Ta of the surface; its S is bonded to 2 Ta of the surface; 2 of its C are each bonded to 3 Ta of the surface; 1 of its C is bonded to 2 Ta of the surface; 2 of its H are each bonded to 1 Ta of the surface.", "bond_from_its_C_to_Ta_ang": 2.17}, "vdW-DF2": {"lattice_longer_by_percent": 2.7, "binding": "3 of its C are each bonded to 1 Ta of the surface; its S is bonded to 2 Ta of the surface; 2 of its C are each bonded to 2 Ta of the surface.", "bond_from_its_C_to_Ta_ang": 2.27}}, "orbital_levels_from_the_vacuum_eV": {"about": "An empty level within 1.2 eV of the vacuum is left out.", "r²SCAN+rVV10": {"free_adsorbate": {"highest_filled": -5.56}}}, "runs_below": "They are those on the slab with its adsorbate, and any that ran out of memory. The references' had like inputs, and are left out with their warnings. The first steps were stopped after six on purpose, which the DFT code can call a failure.", "run_times": ["relaxations with a learned potential, and not DFT (97 atoms): 38 s on one shared H100.", "search for poses with the learned potential PET-MAD-S 1.6.0 and D3 (97 atoms): 874 s on 16 vCPUs (AMD EPYC).", "r²SCAN+rVV10 first steps from several poses in the DFT code, 4 runs (97 atoms): 919 to 1,925 s each on 8 vCPUs (AMD EPYC, Intel Xeon).", "r²SCAN+rVV10 relaxation, 3 runs (97 atoms): 223 to 1,168 s each on 8 vCPUs (AMD EPYC, Intel Xeon).", "run in the DFT code that needed more memory, 2 runs: 762 to 2,039 s each on 8 vCPUs (AMD EPYC, Intel Xeon).", "r²SCAN+rVV10 single point (97 atoms): 489 s on 16 vCPUs (AMD EPYC).", "r²SCAN+rVV10 single point (97 atoms): 683 s on 8 vCPUs (AMD EPYC).", "rev-vdW-DF2 relaxation, 2 runs (97 atoms): 373 to 783 s each on 8 vCPUs (Intel Xeon).", "rev-vdW-DF2 single point, 2 runs (97 atoms): 213 to 240 s each on 8 vCPUs (Intel Xeon).", "vdW-DF2 relaxation, 2 runs (97 atoms): 528 to 662 s each on 8 vCPUs (AMD EPYC, Intel Xeon).", "vdW-DF2 single point, 2 runs (97 atoms): 399 to 543 s each on 8 vCPUs (Intel Xeon)."]}